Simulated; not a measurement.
{"title": "Diffusion of Hf through Ir, by vacancies", "series": ["Guests in Ir, on the host's site", "Hf in elemental metals, on the host's site"], "method": "Plane-wave PAW DFT in our DFT code, in a neutral periodic cell of the ideal crystal, of fixed size, at 0 K, with no zero-point energy or spin–orbit coupling. The learned potential PET-OMat-S 1.0 proposed starting structures, and gives none of the values. r²SCAN relaxed them with quicker settings: a 2×2×2 k-mesh, a smearing of 0.2 eV, coarser grids, larger cores for a host's late metals, and plane waves that fade out around 390 eV. r²SCAN's energies are single points at those structures, on a 6×6×6 mesh (interpolated from a coarser one) with that cutoff at 570 eV and a search for lower electronic and magnetic states, and are extrapolated from a smearing of 0.1 eV to none. PBEsol, RPBE and optB86b-vdW gave single points on the coarse mesh, with spin only where r²SCAN has moments and with those structures stretched to each one's own lattice, and take r²SCAN's correction for the mesh.", "search": "The potential found 3 forms and tried 17 paths between them. r²SCAN then made 4 relaxations, screened the saddles that could matter by single points, and made 3 climbing-image elastic bands, from bent starts. No saddle's vibrations were calculated. The search allows one vacancy, within 4.9 Å of the guest, and at most one host atom on a wrong site, so it leaves out clusters of vacancies. This is diffusion through the perfect lattice, while in a real film grain boundaries are often much faster.", "definitions": "The migration barrier is the highest saddle of the lowest path found on which the guest can travel without end, over the defect's lowest form. The pair has to travel as a whole, so the vacancy must also get round the guest, or leave it and come back. A binding energy is positive where the two attract. The activation energies are the highest saddle over the lone guest on its site, with and without the cost of making the vacancy, and hold at low temperature while few guests are paired. But where a vacancy costs less than the binding energy, most guests on these sites are paired in equilibrium, so the one with equilibrium vacancies counts from the pair, and equals the migration barrier. Clusters aren't allowed for. A guest that prefers another sort of site has to pay that difference too. A removed host atom joins the host. A relaxation volume is by how much the defect would swell a free crystal, and directions are on the conventional cell's three axes.", "known_errors": "Against measurements, the main method's activation energies were 7% off on average (0.23 eV, and at worst 32% too low, for Pt in Pt) for self-diffusion in 9 metals, and 6% off on average (0.22 eV, and at worst 17% too high, for Al in Zr) for 14 solutes in Ni, W, Ti and Zr. Differences between guests in one host were off by 0.28 eV, which is 74% of their mean size, and 10 of the 11 over 0.3 eV had the right sign. That misses our mark for the differences. The barrier wasn't checked apart from the other terms. In tests, a final mesh 1.6 times as dense moved 9 barriers by 0.01 eV on average (0.4% of their size, and 0.03 eV at most), and 21 vacancies' formation energies by 0.03 eV on average (1.4% of their size, and 0.13 eV at most). Cells of twice the size moved 14 barriers by 0.09 eV on average (3.0% of their size, and 0.39 eV at most), and 12 vacancies' formation energies by 0.07 eV on average (2.3% of their size, and 0.29 eV at most). VASP in our DFT code's place moved 7 barriers by 0.01 eV on average (0.3% of their size, and 0.02 eV at most), and 4 vacancies' formation energies by 0.01 eV on average (0.3% of their size, and 0.02 eV at most). The search can miss a lower path or form. Of 53 routes that a test searched again, twice as hard and with other potentials, 4 ended with a saddle or a resting form over 0.1 eV lower, and 2 with one that much higher, by up to 23% of the barrier. Binding energies are less sure in proportion. The denser mesh moved 7 of them by 0.03 eV on average (9% of their size, and 0.06 eV at most), and the larger cells moved 10 by 0.04 eV (10%, and 0.14 eV at most).", "host": {"name": "Ir", "structure": "face-centred cubic", "space_group": "Fm-3m (225)", "r²SCAN lattice constants, Å": [3.845, 3.845, 3.845], "r²SCAN bulk modulus, GPa": 377, "supercell": "108 sites, at least 11.53 Å from their images"}, "values": {"migration barrier, eV": {"r²SCAN": 2.54, "PBEsol": 2.67, "RPBE": 2.34, "optB86b-vdW": 2.46}, "vacancy's formation energy, eV": {"r²SCAN": 1.66, "PBEsol": 1.84, "RPBE": 1.48, "optB86b-vdW": 1.75}, "activation energy with equilibrium vacancies, eV": {"r²SCAN": 4.17, "PBEsol": 4.53, "RPBE": 3.8, "optB86b-vdW": 4.21}, "binding energy of the lowest pair, eV": {"r²SCAN": 0.03, "PBEsol": -0.02, "RPBE": 0.02, "optB86b-vdW": 0.0}, "activation energy at a fixed concentration of vacancies, eV": {"r²SCAN": 2.51, "PBEsol": 2.69, "RPBE": 2.32, "optB86b-vdW": 2.46}, "r²SCAN binding energy of a pair 4.71 Å apart, partly with the quicker settings, eV": -0.15, "the path's highest hop that moves the guest": {"in which": "the guest moves 2.41 Å", "its top over the lowest pair, eV": {"r²SCAN": 1.69, "PBEsol": 1.7, "RPBE": 1.55, "optB86b-vdW": 1.66}}, "directions": "That barrier is for travel in all three dimensions.", "agreement": "r²SCAN, PBEsol, RPBE and optB86b-vdW put the migration barrier from 2.34 to 2.67 eV, a spread of 13% of r²SCAN's value."}, "rates": {"about": "Each is log₁₀ of a rate in s⁻¹, as ν exp(−E/kT) with that functional's energy. ν is 3.1 THz, the frequency in a sine-shaped well of the limiting hop's r²SCAN height, length and mass. That leaves out the entropy and the number of equivalent hops, which can add two or more decades, and an error of 0.1 eV is 0.75 decades at 400 °C.", "one pair's passages over the highest saddle": {"100 °C": {"r²SCAN": -21.8, "PBEsol": -23.6, "RPBE": -19.1, "optB86b-vdW": -20.8}, "400 °C": {"r²SCAN": -6.5, "PBEsol": -7.5, "RPBE": -5.0, "optB86b-vdW": -5.9}, "800 °C": {"r²SCAN": 0.6, "PBEsol": -0.1, "RPBE": 1.5, "optB86b-vdW": 0.9}}, "one guest atom's, with equilibrium vacancies": {"100 °C": {"r²SCAN": -43.8, "PBEsol": -48.7, "RPBE": -38.8, "optB86b-vdW": -44.4}, "400 °C": {"r²SCAN": -18.7, "PBEsol": -21.4, "RPBE": -16.0, "optB86b-vdW": -19.1}, "800 °C": {"r²SCAN": -7.1, "PBEsol": -8.8, "RPBE": -5.4, "optB86b-vdW": -7.3}}}, "the lowest form, in r²SCAN": {"form": "The guest is on a site of Ir, 0.15 Å from its centre. Empty site: Ir (2.6 Å from the guest).", "guest's nearest atoms' distances, Å": {"Ir": [2.69, 2.69, 2.69, 2.69, 2.74, 2.74, 2.8, 2.8, 2.8, 2.8, 2.86]}, "guest's Bader charge, e": 1.88, "guest's Bader volume, Å³": 11.1, "guest's moment, μB": 0.0, "relaxation volume, Å³": -0.4, "atoms around the guest (x y z from it, Å)": "Ir -1.84 0.10 1.97; Ir -1.84 0.10 -1.97; Ir 0.10 -1.84 1.97; Ir 0.10 -1.84 -1.97; Ir -1.83 2.03 0.00; Ir 2.03 -1.83 0.00; Ir 0.11 2.04 1.92; Ir 2.04 0.11 -1.92; Ir 0.11 2.04 -1.92; Ir 2.04 0.11 1.92; Ir 2.02 2.02 0.00"}, "the highest saddle, in r²SCAN": {"on a hop in which": "an atom of Ir moves 2.64 Å", "that atom's nearest atoms' distances, Å": {"Ir": [2.47, 2.48, 2.49, 2.51, 2.85, 2.94, 2.94, 3.0]}, "guest's nearest atoms' distances, Å": {"Ir": [2.67, 2.69, 2.7, 2.72, 2.74, 2.74, 2.8, 2.8, 2.81, 2.82, 2.86, 3.46]}, "guest's Bader charge, e": 1.88, "guest's Bader volume, Å³": 11.0, "guest's moment, μB": 0.0, "relaxation volume, Å³": 3.0, "atoms around the guest (x y z from it, Å)": "Ir 0.03 -1.84 -1.94; Ir -1.82 0.11 1.98; Ir 0.11 -1.84 1.97; Ir -1.79 0.26 -2.03; Ir -1.81 2.06 0.00; Ir 2.04 -1.83 0.00; Ir 0.12 2.04 1.92; Ir 2.04 0.11 1.92; Ir 2.04 0.10 -1.93; Ir 0.13 2.06 -1.93; Ir 2.03 2.01 -0.01; Ir -2.77 -1.79 -1.04"}, "path": {"about": "Energies here are r²SCAN's with the quicker settings, over form A, which is the lowest with the final ones. These hops can be repeated without end, and each round advances the guest by 1.36 Å along [1 0 1] on average.", "forms": {"A": {"energy, eV": 0.0, "form": "The guest is on a site of Ir, 0.15 Å from its centre. Empty site: Ir (2.6 Å from the guest)."}, "B": {"energy, eV": 0.18, "form": "The guest is on a site of Ir, 0.01 Å from its centre. Empty site: Ir (4.7 Å from the guest)."}}, "hops": [{"from": "A", "to": "B", "in which": "an atom of Ir moves 2.64 Å", "top, eV": 2.64}, {"from": "B", "to": "A", "in which": "an atom of Ir moves 2.64 Å", "top, eV": 2.64}, {"from": "A", "to": "A", "in which": "the guest moves 2.41 Å", "top, eV": 1.64}]}, "run_times": ["r²SCAN relaxation of the perfect supercell, in our DFT code (108 atoms): 62 s on 16 vCPUs (AMD EPYC).", "r²SCAN single points at the full cutoff, on the fine mesh with a search for lower electronic states, and on the coarse mesh, in our DFT code, 7 runs (107 to 108 atoms): 1,034 to 6,754 s each on 16 vCPUs (AMD EPYC, Intel Xeon).", "single points in PBEsol, RPBE, optB86b-vdW, in our DFT code, 4 runs (107 to 108 atoms): 226 to 1,600 s each on 8 vCPUs (AMD EPYC, AMD EPYC 9755, Intel Xeon).", "relaxations of a reference crystal or molecule in each functional, in our DFT code, 4 runs (1 to 2 atoms): 8 to 38 s each on 8 vCPUs (AMD EPYC).", "a search for forms and paths with the learned potential PET-OMat-S 1.0, which only proposes structures (107 atoms): 187 s on 8 vCPUs (AMD EPYC).", "a stretch of the search for the lowest path, which is many r²SCAN relaxations and elastic bands, in our DFT code (107 atoms): 1,472 s on 16 vCPUs (Intel Xeon).", "a search for single sites' forms with the learned potential PET-OMat-S 1.0, which only proposes structures, 2 runs (107 to 108 atoms): 41 to 73 s each on 4 vCPUs (Intel Xeon).", "r²SCAN relaxations of one site, in our DFT code, 2 runs (107 to 108 atoms): 82 to 215 s each on 8 vCPUs (AMD EPYC, Intel Xeon)."]}